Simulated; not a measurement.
{"series": "Wet etching by HF, with 3 further water molecules: Si(GeH₃)–H, with H or OH on the centre", "what_changes": "the number of OH groups on the centre", "about": "These values are gathered from the members' own records, and the series may have further members that aren't given here. A pair of members is compared in the methods that have both. The methods disagree on it if two put it in opposite orders, each by more than any stated margin, and it's otherwise too close to tell if one is within that margin. Signs are counted likewise. A percentage is null where the mean size is within the margin. Agreement between methods doesn't show that they're right.", "quantities": [{"quantity": "the free-energy barrier at 25 °C, in kJ/mol, as the largest rise from the separate reactants, their complex or an intermediate", "methods_and_checks": ["Each cluster is a free molecule, whose name gives the bond that breaks after a dash, or as atoms 1 and 2 of its SMILES, and one step's rate isn't a film's etch rate. The functionals' values are def2-TZVPD single points by PySCF 2.15.1, in SMD water unless another continuum is named, on B3LYP-D4's structures, which a learned potential proposed, and with B3LYP-D4's vibrations. Any CCSD(T) is Psi4 1.11's DLPNO, with MP2's correction to the basis limit and ωB97M-V's solvation. The separate reactants are the cluster alone, and the etchant with its waters, each at 1 mol/L but for water, which is pure. Every method's barrier is along the path whose top is the lowest found by ωB97M-V, though it may start from a minimum beside that path, and every method's highest free energy is on that same path, which needn't be the lowest by the other methods. These calculations missed their check against measurements. ωB97M-V's barriers are 13 kJ/mol (17%) off on average for molecules in water, and order 49 of 53 clearly different pairs rightly, but its differences are about as far off as the measured ones are large. Against films' etch rates it's 27 kJ/mol (30%) off for Si, Ge and their compounds, and 44 (54%) too low for metals' oxides. It orders only 24 of 35 clear pairs of films rightly, and wrongly makes nitride faster than silica in dilute HF, and Ge slower than Si in H₂O₂."], "members": [{"member": "SiH₂(GeH₃)–H", "note": "Associative.", "ωB97M-V": 83.3, "PBE0-D3(BJ)": 76.7, "r²SCAN-D4": 70.6, "LC-ωPBE-D3(BJ)": 83.6, "CCSD(T)": 93.4, "ωB97M-V in C-PCM": 94.1}, {"member": "SiH(GeH₃)(OH)–H", "note": "Associative.", "ωB97M-V": 68.1, "PBE0-D3(BJ)": 60.9, "r²SCAN-D4": 49.5, "LC-ωPBE-D3(BJ)": 70.3, "CCSD(T)": 76.4, "ωB97M-V in C-PCM": 73.5}, {"member": "Si(GeH₃)(OH)₂–H", "note": "Associative. Its record lists a doubt.", "ωB97M-V": 68.7, "PBE0-D3(BJ)": 60.9, "r²SCAN-D4": 46.0, "LC-ωPBE-D3(BJ)": 72.4, "CCSD(T)": 75.8, "ωB97M-V in C-PCM": 68.7}], "agreement": {"margin": 4.0, "all methods": {"on_each_member's_sign": {"agree": 3, "disagree": 0}, "on_each_pair's_order": {"agree": 2, "disagree": 0, "too_close_to_tell": 1}}, "PBE0-D3(BJ) against ωB97M-V": {"on_each_member's_sign": {"agree": 3, "disagree": 0}, "on_each_pair's_order": {"agree": 2, "disagree": 0, "too_close_to_tell": 1}, "mean_difference": -7.2, "mean_absolute_difference_as_percent_of_the_mean_size": 9.8, "mean_absolute_difference_in_changes_between_members_as_percent_of_their_mean_size": 7.9}, "r²SCAN-D4 against ωB97M-V": {"on_each_member's_sign": {"agree": 3, "disagree": 0}, "on_each_pair's_order": {"agree": 2, "disagree": 0, "too_close_to_tell": 1}, "mean_difference": -18.0, "mean_absolute_difference_as_percent_of_the_mean_size": 24.5, "mean_absolute_difference_in_changes_between_members_as_percent_of_their_mean_size": 65.8}, "LC-ωPBE-D3(BJ) against ωB97M-V": {"on_each_member's_sign": {"agree": 3, "disagree": 0}, "on_each_pair's_order": {"agree": 2, "disagree": 0, "too_close_to_tell": 1}, "mean_difference": 2.07, "mean_absolute_difference_as_percent_of_the_mean_size": 2.8, "mean_absolute_difference_in_changes_between_members_as_percent_of_their_mean_size": 22.4}, "CCSD(T) against ωB97M-V": {"on_each_member's_sign": {"agree": 3, "disagree": 0}, "on_each_pair's_order": {"agree": 2, "disagree": 0, "too_close_to_tell": 1}, "mean_difference": 8.5, "mean_absolute_difference_as_percent_of_the_mean_size": 11.6, "mean_absolute_difference_in_changes_between_members_as_percent_of_their_mean_size": 19.7}, "ωB97M-V in C-PCM against ωB97M-V": {"on_each_member's_sign": {"agree": 3, "disagree": 0}, "on_each_pair's_order": {"agree": 2, "disagree": 0, "too_close_to_tell": 1}, "mean_difference": 5.4, "mean_absolute_difference_as_percent_of_the_mean_size": 7.4, "mean_absolute_difference_in_changes_between_members_as_percent_of_their_mean_size": 71.1}}}, {"quantity": "the path's highest free energy above the separate reactants at 25 °C, in kJ/mol", "methods_and_checks": ["Each cluster is a free molecule, whose name gives the bond that breaks after a dash, or as atoms 1 and 2 of its SMILES, and one step's rate isn't a film's etch rate. The functionals' values are def2-TZVPD single points by PySCF 2.15.1, in SMD water unless another continuum is named, on B3LYP-D4's structures, which a learned potential proposed, and with B3LYP-D4's vibrations. Any CCSD(T) is Psi4 1.11's DLPNO, with MP2's correction to the basis limit and ωB97M-V's solvation. The separate reactants are the cluster alone, and the etchant with its waters, each at 1 mol/L but for water, which is pure. Every method's barrier is along the path whose top is the lowest found by ωB97M-V, though it may start from a minimum beside that path, and every method's highest free energy is on that same path, which needn't be the lowest by the other methods. These calculations missed their check against measurements. ωB97M-V's barriers are 13 kJ/mol (17%) off on average for molecules in water, and order 49 of 53 clearly different pairs rightly, but its differences are about as far off as the measured ones are large. Against films' etch rates it's 27 kJ/mol (30%) off for Si, Ge and their compounds, and 44 (54%) too low for metals' oxides. It orders only 24 of 35 clear pairs of films rightly, and wrongly makes nitride faster than silica in dilute HF, and Ge slower than Si in H₂O₂."], "members": [{"member": "SiH₂(GeH₃)–H", "ωB97M-V": 83.3, "PBE0-D3(BJ)": 76.7, "r²SCAN-D4": 70.6, "LC-ωPBE-D3(BJ)": 83.6, "CCSD(T)": 93.4, "ωB97M-V in C-PCM": 94.1}, {"member": "SiH(GeH₃)(OH)–H", "ωB97M-V": 68.1, "PBE0-D3(BJ)": 60.9, "r²SCAN-D4": 49.5, "LC-ωPBE-D3(BJ)": 70.3, "CCSD(T)": 76.4, "ωB97M-V in C-PCM": 73.5}, {"member": "Si(GeH₃)(OH)₂–H", "ωB97M-V": 68.7, "PBE0-D3(BJ)": 60.9, "r²SCAN-D4": 46.0, "LC-ωPBE-D3(BJ)": 72.4, "CCSD(T)": 75.8, "ωB97M-V in C-PCM": 68.7}], "agreement": {"margin": 4.0, "all methods": {"on_each_member's_sign": {"agree": 3, "disagree": 0}, "on_each_pair's_order": {"agree": 2, "disagree": 0, "too_close_to_tell": 1}}, "PBE0-D3(BJ) against ωB97M-V": {"on_each_member's_sign": {"agree": 3, "disagree": 0}, "on_each_pair's_order": {"agree": 2, "disagree": 0, "too_close_to_tell": 1}, "mean_difference": -7.2, "mean_absolute_difference_as_percent_of_the_mean_size": 9.8, "mean_absolute_difference_in_changes_between_members_as_percent_of_their_mean_size": 7.9}, "r²SCAN-D4 against ωB97M-V": {"on_each_member's_sign": {"agree": 3, "disagree": 0}, "on_each_pair's_order": {"agree": 2, "disagree": 0, "too_close_to_tell": 1}, "mean_difference": -18.0, "mean_absolute_difference_as_percent_of_the_mean_size": 24.5, "mean_absolute_difference_in_changes_between_members_as_percent_of_their_mean_size": 65.8}, "LC-ωPBE-D3(BJ) against ωB97M-V": {"on_each_member's_sign": {"agree": 3, "disagree": 0}, "on_each_pair's_order": {"agree": 2, "disagree": 0, "too_close_to_tell": 1}, "mean_difference": 2.07, "mean_absolute_difference_as_percent_of_the_mean_size": 2.8, "mean_absolute_difference_in_changes_between_members_as_percent_of_their_mean_size": 22.4}, "CCSD(T) against ωB97M-V": {"on_each_member's_sign": {"agree": 3, "disagree": 0}, "on_each_pair's_order": {"agree": 2, "disagree": 0, "too_close_to_tell": 1}, "mean_difference": 8.5, "mean_absolute_difference_as_percent_of_the_mean_size": 11.6, "mean_absolute_difference_in_changes_between_members_as_percent_of_their_mean_size": 19.7}, "ωB97M-V in C-PCM against ωB97M-V": {"on_each_member's_sign": {"agree": 3, "disagree": 0}, "on_each_pair's_order": {"agree": 2, "disagree": 0, "too_close_to_tell": 1}, "mean_difference": 5.4, "mean_absolute_difference_as_percent_of_the_mean_size": 7.4, "mean_absolute_difference_in_changes_between_members_as_percent_of_their_mean_size": 71.1}}}, {"quantity": "the free energy of the whole reaction with the neutral reagent, between separate molecules with no explicit water at 25 °C, in kJ/mol", "methods_and_checks": ["Each cluster is a free molecule, whose name gives the bond that breaks after a dash, or as atoms 1 and 2 of its SMILES, and one step's rate isn't a film's etch rate. The functionals' values are def2-TZVPD single points by PySCF 2.15.1, in SMD water unless another continuum is named, on B3LYP-D4's structures, which a learned potential proposed, and with B3LYP-D4's vibrations. Any CCSD(T) is Psi4 1.11's DLPNO, with MP2's correction to the basis limit and ωB97M-V's solvation. The separate reactants are the cluster alone, and the etchant with its waters, each at 1 mol/L but for water, which is pure.", "Against eight measured equilibria, ωB97M-V's net reactions are 28 kJ/mol (109%) too favourable for the four in which HF replaces a borate's OH, and 6 (47%) off on average for the rest.", "Against the NBS tables (Wagman et al., J. Phys. Chem. Ref. Data 11, Suppl. 2, 1982), ωB97M-V in SMD hydrates a lone HF 14 kJ/mol (43%) too weakly, and a water 4 kJ/mol (16%) too strongly, which by itself makes the side with HF too high."], "members": [{"member": "SiH₂(GeH₃)–H", "ωB97M-V": -81.6, "PBE0-D3(BJ)": -72.0, "r²SCAN-D4": -86.2, "LC-ωPBE-D3(BJ)": -76.4, "CCSD(T)": -80.3, "ωB97M-V in C-PCM": -85.2}, {"member": "SiH(GeH₃)(OH)–H", "ωB97M-V": -114.1, "PBE0-D3(BJ)": -104.3, "r²SCAN-D4": -119.8, "LC-ωPBE-D3(BJ)": -108.7, "CCSD(T)": -112.3, "ωB97M-V in C-PCM": -117.8}, {"member": "Si(GeH₃)(OH)₂–H", "ωB97M-V": -126.3, "PBE0-D3(BJ)": -116.8, "r²SCAN-D4": -133.7, "LC-ωPBE-D3(BJ)": -120.7, "CCSD(T)": -124.4, "ωB97M-V in C-PCM": -130.4}], "agreement": {"margin": 4.0, "all methods": {"on_each_member's_sign": {"agree": 3, "disagree": 0}, "on_each_pair's_order": {"agree": 3, "disagree": 0}}, "PBE0-D3(BJ) against ωB97M-V": {"on_each_member's_sign": {"agree": 3, "disagree": 0}, "on_each_pair's_order": {"agree": 3, "disagree": 0}, "mean_difference": 9.63, "mean_absolute_difference_as_percent_of_the_mean_size": 9.0, "mean_absolute_difference_in_changes_between_members_as_percent_of_their_mean_size": 0.7}, "r²SCAN-D4 against ωB97M-V": {"on_each_member's_sign": {"agree": 3, "disagree": 0}, "on_each_pair's_order": {"agree": 3, "disagree": 0}, "mean_difference": -5.9, "mean_absolute_difference_as_percent_of_the_mean_size": 5.5, "mean_absolute_difference_in_changes_between_members_as_percent_of_their_mean_size": 6.3}, "LC-ωPBE-D3(BJ) against ωB97M-V": {"on_each_member's_sign": {"agree": 3, "disagree": 0}, "on_each_pair's_order": {"agree": 3, "disagree": 0}, "mean_difference": 5.4, "mean_absolute_difference_as_percent_of_the_mean_size": 5.0, "mean_absolute_difference_in_changes_between_members_as_percent_of_their_mean_size": 0.9}, "CCSD(T) against ωB97M-V": {"on_each_member's_sign": {"agree": 3, "disagree": 0}, "on_each_pair's_order": {"agree": 3, "disagree": 0}, "mean_difference": 1.67, "mean_absolute_difference_as_percent_of_the_mean_size": 1.6, "mean_absolute_difference_in_changes_between_members_as_percent_of_their_mean_size": 1.3}, "ωB97M-V in C-PCM against ωB97M-V": {"on_each_member's_sign": {"agree": 3, "disagree": 0}, "on_each_pair's_order": {"agree": 3, "disagree": 0}, "mean_difference": -3.8, "mean_absolute_difference_as_percent_of_the_mean_size": 3.5, "mean_absolute_difference_in_changes_between_members_as_percent_of_their_mean_size": 1.1}}}]}